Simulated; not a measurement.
{"formula": "Ag2PbMgCl6", "space_group": "R3", "property": "band gap", "method": {"name": "HSE06, without phonons or spin–orbit coupling, but for the values that name the coupling", "program": "dft", "known_error": "In our tests on ten halides of Tl or Pb, HSE06 without spin–orbit coupling missed the measured gap by 0.3 eV on average, either way."}, "notes": ["HSE06's band edges were sought on its k-mesh, at points where the ground state's bands lie at or near their edges, and where its own levels pointed to a narrower gap. So a place that symmetry doesn't fix is usually taken from those bands, and is only rough.", "The change that spin–orbit coupling makes to the gap is from HSE06 made self-consistent with it.", "In our tests on five halides of Tl or Pb, HSE06's gap with the coupling was 0.4 to 1.0 eV narrower than the measured one.", "Coordinates of k are in the reciprocal axes of the conventional cell."], "values": {"band_gap_eV": 4.41, "gap_type": "indirect", "valence_top_at": "zone-boundary point k = (0, 0.5, 1)", "conduction_bottom_at": "near k = (0, 0, 0.5)", "least_direct_gap_eV": 4.53, "least_direct_gap_at": "Γ", "band_gap_with_spin_orbit_eV": 3.87, "least_direct_gap_with_spin_orbit_eV": 3.95}, "structure": {"cell": {"a": 6.81, "c": 18.288}, "sites": [["Ag", "3a", 0, 0, 0], ["Ag", "3a", 0, 0, 0.4833], ["Pb", "3a", 0, 0, 0.1943], ["Mg", "3a", 0, 0, 0.6866], ["Cl", "9b", 0.013, 0.7155, 0.6011], ["Cl", "9b", 0.0162, 0.3636, 0.4261]], "relaxed_in": "r²SCAN+rVV10", "starting_structure": "a calculated one from the Alexandria database"}, "ground_state": {"method": "r²SCAN+rVV10", "program": "dft", "energy_above_hull_meV_per_atom": 50, "band_gap_eV": 3.46, "band_gap_with_spin_orbit_eV": 2.94, "magnetic_order": "none"}, "run_times": {"this_property": ["HSE06 single point with band energies, 2 runs (10 atoms): 10 s (25 k-points, bands at 4 k-points) and 16 s (16 k-points, bands at 3 k-points) on 16 vCPUs (AMD EPYC).", "HSE06+SOC single point with band energies (10 atoms, 16 k-points, bands at 3 k-points): 4.1 min on 16 vCPUs (Intel Xeon).", "Together these used 73 vCPU-minutes."]}}